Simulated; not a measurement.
{"formula": "SrAlSi", "space_group": "P-6m2", "property": "surface energy and work function", "of": {"face": "(1 0 -1 0)", "terminations": ["Al, with Si at 1.23 Å beneath it as cut", "Sr, with Si at 1.23 Å beneath it as cut"]}, "method": {"name": "r²SCAN on a slab", "program": "dft", "known_error": "In our r²SCAN tests, work functions were 0.2 eV too low on average and up to 0.7 (37 faces of 16 crystals), and five elements' mean surface energies within 21% of measurement; compounds' are untested."}, "notes": ["The surface stress is rough: in our test on one face of a metal, it went from 0.8 to 1.9 N/m with the mesh and the thickness.", "The cut breaks 19.7 Sr–Al (3.42 Å), 9.9 Sr–Si (3.42 Å) and 4.9 Al–Si (2.46 Å) bonds per nm², for the two new faces together.", "The slab's two sides differ, so its energy and stress are their means, and any pair of numbers is in the order of the terminations.", "The slab is bare and stoichiometric. A learned potential (PET-OMat) chose its cut and starting positions, from which r²SCAN relaxed it, with its middle held. A reconstruction may have been missed, and no other thickness was tried."], "caution": "Some of these results are doubtful; see the notes after them.", "values": {"mean_surface_energy_J_per_m2": 0.99, "work_function_eV": [3.87, 1.71], "mean_tensile_surface_stress_averaged_over_directions_N_per_m": 1.4, "outer_atoms_move_out_from_slab_middle_A": [{"Al": -0.14}, {"Sr": -0.18}]}, "structure": {"cell": {"a": 4.257, "c": 4.763}, "sites": [["Sr", "1a", 0, 0, 0], ["Al", "1d", "1/3", "2/3", 0.5], ["Si", "1f", "2/3", "1/3", 0.5]], "relaxed_in": "r²SCAN", "starting_structure": "a calculated one from the Materials Project", "slab": {"atoms": 24, "thickness_A": 14.7, "surface_cell": {"a": 4.26, "b": 9.53, "gamma": 90.0}}}, "ground_state": {"method": "r²SCAN", "program": "dft", "energy_above_hull_meV_per_atom": 0, "magnetic_order": "none"}, "notes_on_the_results": {"notes": ["Relaxing forms new Al–Al bonds of 2.67 Å, and doubles the face's cell.", "It moves Al atoms by up to 1.1 Å, so the values are of a face that has rearranged, and may no longer end as it was cut.", "Another cut of this face gives 1.02 J/m², as the mean of its two sides."]}, "run_times": {"this_property": ["The learned potential PET-OMat, first guess at the structure, which DFT may not use (3 atoms): 10 s on 4 vCPUs (AMD EPYC).", "The learned potential PET-OMat, screening and relaxations of candidate slabs, 3 runs (at most 112 atoms): from 19 s (1 face) to 86 s (12 faces) on 16 vCPUs, summing to 2.2 min.", "r²SCAN relaxation in a fixed cell (15 atoms, 81 k-points, cell with vacuum, 5 steps): 4 s on one H100 GPU.", "r²SCAN relaxation in a fixed cell, 4 runs (cell with vacuum): from 12 s (9 atoms, 81 k-points, 6 steps) to 33 s (24 atoms, 36 k-points, 5 steps) on 16 vCPUs (AMD EPYC), summing to 1.7 min.", "r²SCAN single point, 5 runs: from 14 s (3 atoms, 2,366 k-points) to 2.7 min (15 atoms, 169 k-points, cell with vacuum) on 4 vCPUs, summing to 5.5 min.", "r²SCAN single point, 4 runs: from 13 s (6 atoms, 1,456 k-points) to 35 s (18 atoms, 104 k-points, cell with vacuum) on 16 vCPUs (AMD EPYC), summing to 1.7 min.", "Together these used 1.9 vCPU-hours and 4 s of an H100.", "These runs were for 5 cuts of its faces together."]}}